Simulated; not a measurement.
{"title": "H₂O₂ breaking the Si–Si back bond of (*Si)₃SiF, on Si(111), with one H on each top Si atom", "sort": "cleavage of a back bond", "process": "chemical etching, by neutral molecules or atoms in a vacuum, with no ions, light or solvent", "equation": "(*Si)₃SiF + H₂O₂(g) → (*Si)₂SiF(OH) + *Si(OH)", "notation": "A star marks an atom that is bound to the rest of the solid, a dot a dangling bond, and (g) one molecule or atom in the gas.", "surface": "Si(111), with one H on each top Si atom. On the reacting Si atom, F took the place of H.", "molecules": ["H₂O₂, hydrogen peroxide"], "series": [{"series": "A molecule breaks one of a surface atom's bonds (the proton's relay: none; the surface: Si(111), with one H on each top Si atom; the site: 1; the bond: to *Si (a back bond); the atom's end groups: F; the atom's bonds to the solid: 3)", "what_changes": "the etchant", "here": "H₂O₂"}, {"series": "A molecule breaks one of a surface atom's bonds (the etchant: H₂O₂; the proton's relay: none; the surface: Si(111), with one H on each top Si atom; the site: 1; the bond: to *Si (a back bond); the atom's bonds to the solid: 3)", "what_changes": "the atom's end groups", "here": "F"}, {"series": "A molecule breaks one of a surface atom's bonds (the etchant: H₂O₂; the proton's relay: none; the atom's end groups: F; the atom's bonds to the solid: 3; the kind of bond: one to the solid)", "what_changes": "the surface and its site, and where an atom has unlike bonds the one that breaks", "here": "Si(111), with one H on each top Si atom; site 1; (*Si)₃SiF; bond to *Si (a back bond)"}, {"series": "A molecule breaks one of a surface atom's bonds (the etchant: H₂O₂; the proton's relay: none; the surface: Si(111), with one H on each top Si atom; the site: 1; the atom's end groups at first: F; the kind of bond: one to the solid; the earlier steps' gas: HF)", "what_changes": "the number of earlier steps on that atom", "here": "0, (*Si)₃SiF, bond to *Si (a back bond)"}], "method": {"slab": "The slab was cut from the bulk crystal, with 3 bilayers and an H-capped back. The lowest bilayer and its H are held. For this record DFT relaxed all but the 27 held atoms of the slab's 72 (Si₅₄H₁₇F), in a periodic cell of 11.53 by 11.53 Å at 120° (1.15 nm²) that is 25 Å high.", "dft": "Plane-wave PAW DFT, with a cutoff of 570 eV (around which the plane waves fade out), a 2×2 mesh of k-points shifted from Γ by 0.5 and 0.5 of a step, Gaussian smearing of 0.01 eV and a dipole correction. Each gas is one molecule in a box, at the same cutoff. Structures were converged on r²SCAN+rVV10's own forces, to 0.03 eV/Å unless a doubt says otherwise, by our optimiser, in which a learned potential only chooses the next point. Each energy is then a single point with a search for lower electronic states, magnetic ones included. The values in HSE06-D3(BJ), rev-vdW-DF2, RPBE and ωB97M-V are such single points on r²SCAN+rVV10's structures, and not those methods' own minima or saddles. RPBE has no dispersion term, so can put a state that dispersion binds, as it does a large adsorbed molecule, far too high.", "search": "Paths were searched with the potential PET-MAD (PET-MAD-S 1.6, learned from r²SCAN without spin), with D3(BJ) added. From 3 choices of reacting atoms it relaxed 80 poses with the bonds half made, tried to climb from 16 of them to saddles, and drove the bonds from 26 other starts, and found 0 paths. A path, or another reaction altogether, may exist. Beside those counts, a second search from 40 new starts, with another learned potential, offered DFT no further path. Paths that begin after some other reaction were refused. That was so for 4 of the first search's tries, so another reaction may come first. Products with no other broken bond were also sought from every side of the bond. A further try sought open lines along which to lead the etchant to the bond, but none looked promising in PET-MAD, so DFT followed none.", "zero_point_terms": "They are harmonic, from the vibrations of 14 atoms at and around the reacting bonds, with all the others held.", "warnings": "The optimiser's points go through the program's interface for dynamics, which can warn of a trajectory's energy whenever the search jumps to an unrelated structure. A real change of electronic state at a given structure shows against its single point, and is then listed as a doubt."}, "known_errors": ["Where 17 saddles from the same search were set against experiments, mostly for small molecules on silicon and metals, r²SCAN+rVV10's energy from the gas was off by 0.38 eV on average (70% of their mean size), and too low in 16. Against seven measured activation energies of eliminations from silanes, halodisilanes and germanes in the gas, r²SCAN+rVV10 with zero-point terms was off by 0.18 eV on average (8%), and missed our mark on the changes between like reactions (0.28 eV off, or about 100% of their mean size). On those molecules ωB97M-V (7%) and CCSD(T) (5%) met our marks. The highest step of one atom's removal didn't predict the measured activation energies of eight whole etches of Si and SiO₂, and missed our mark. Three of those, all by halogens or their atoms, had a stage for which no path to a stable product was found, and the other five were off by 0.8 eV on average (about 80%).", "In a random 44 steps with a whole barrier, a harder search from another seed moved that by a mean 0.04 eV (3%), and lowered no highest saddle by over 0.05 eV, but in two it found only a barrier 0.3 or 0.5 eV (5 or 48%) higher. Of eight with a partial or stray path, it lowered one by 1.05 eV (75% of those barriers' mean). Of 11 with no barrier, it gave a saddle in one. ", "Energies are electronic ones, extrapolated to no smearing, with no zero-point, thermal or entropy terms and no spin–orbit coupling. They hold for this slab and coverage, and the slab's size wasn't varied for this case."], "doubts": ["In this step both of the molecule's halves form new bonds. A step in which one atom is taken and the rest escapes as a radical wasn't searched, and may be easier."], "reacting_bonds": {"mechanism_searched": "The reacting Si atom gains OH, and the Si atom from which it parts gains OH.", "where_the_product's_search_began": "directly", "bonds_to_form": ["Si46–O73", "Si45–O74"], "bonds_to_break": ["O73–O74", "Si46–Si45"]}, "outcome": "No path for this step was found, so the barrier is unknown. The search ended thus: “The search with the potential found no path.” The product is the lowest that a separate search with the potential found, relaxed by DFT. But a freer search for the etchant's first reaction there, which has a record of its own, did find a path on which this bond parts.", "values": [{"quantity": "barrier", "definition": "No path was found.", "eV": null}, {"quantity": "reaction energy", "definition": "The energy of the surface after the step less that of the reactants apart. It's negative where the step releases energy.", "eV": {"r²SCAN+rVV10": -3.77, "HSE06-D3(BJ)": -3.57, "rev-vdW-DF2": -3.43, "RPBE": -2.52, "ωB97M-V": -3.92}, "agreement": "The slab's 4 methods with dispersion agree on the sign, and span 0.49 eV, or 13% of r²SCAN+rVV10's value. RPBE, without dispersion, has the same sign as r²SCAN+rVV10.", "zero_point_term_to_add_eV": {"r²SCAN+rVV10": 0.08}}], "states": {"about": "All of these are r²SCAN+rVV10's, unless a key names another method. An atom's number is its place in the cell, and a bonded neighbour is any atom within about 1.3 times the sum of the covalent radii, which at a saddle can be a mere contact. Energies count from the surface before the step, with any arriving gas far away. Stiff vibrations are the harmonic ones above 1300 cm⁻¹, of the atoms around the reacting bonds alone. Bader's charges are left out where their basins were doubtful, and on a slab with covalent bonds between like atoms, where their signs can mislead. Löwdin's are on another scale, and are too positive by the electrons that their orbitals miss, as their mean shows. A slab's gap and edges are those of the whole thin slab at its k-points, surface states and underside included, so they aren't the material's own. Those points omit Γ, so they can overstate even the slab's gap, and serve only to compare states. Where a molecule has no bound empty level, its LUMO is a state of its box. The dipole is the whole cell's, and is positive where its positive end is on top.", "in_order": [{"state": "the surface before the step", "is": "a minimum", "lengths_Å": {"Si46–Si45": 2.35}, "stiff_vibrations_per_cm": [2150, 2153], "bonded_neighbours_Å": {"Si45": "Si54 2.35, Si46 2.35, Si48 2.35, Si30 2.35", "Si46": "F72 1.62, Si37 2.35, Si45 2.35, Si43 2.35"}, "loewdin_charges_e": {"Si45": -0.02, "Si46": 0.7, "mean of all atoms": 0.04}, "gap_eV": {"r²SCAN+rVV10": 1.41, "HSE06-D3(BJ)": 1.84}, "band_edges_from_the_vacuum_eV": {"r²SCAN+rVV10": {"highest_filled": -5.24, "lowest_empty": -3.83}, "HSE06-D3(BJ)": {"highest_filled": -5.48, "lowest_empty": -3.65}}, "dipole_e_Å": -0.13}, {"state": "the arriving gas", "is": "a molecule of H₂O₂", "lengths_Å": {"O73–O74": 1.45}, "stiff_vibrations_per_cm": [1335, 1441, 3756, 3760], "bonded_neighbours_Å": {"O73": "H75 0.97, O74 1.45", "O74": "H76 0.97, O73 1.45"}, "loewdin_charges_e": {"O73": -0.36, "O74": -0.36, "mean of all atoms": 0.04}, "homo_lumo_gap_eV": {"r²SCAN+rVV10": 5.96, "HSE06-D3(BJ)": 7.36}}, {"state": "the surface after the step", "is": "a minimum", "energy_eV": -3.77, "lengths_Å": {"Si46–O73": 1.69, "Si45–O74": 1.72, "O73–O74": 2.25, "Si46–Si45": 3.53}, "stiff_vibrations_per_cm": [2124, 2128, 3538, 3864], "bonded_neighbours_Å": {"Si45": "O74 1.72, Si54 2.31, Si48 2.31, Si30 2.33", "Si46": "F72 1.68, O73 1.69, O74 1.91, Si37 2.37, Si43 2.37", "O73": "H75 0.96, Si46 1.69", "O74": "H76 0.98, Si45 1.72, Si46 1.91"}, "loewdin_charges_e": {"Si45": 0.51, "Si46": 1.17, "O73": -0.77, "O74": -0.69, "mean of all atoms": 0.04}, "gap_eV": {"r²SCAN+rVV10": 1.52, "HSE06-D3(BJ)": 1.94}, "band_edges_from_the_vacuum_eV": {"r²SCAN+rVV10": {"highest_filled": -5.0, "lowest_empty": -3.48}, "HSE06-D3(BJ)": {"highest_filled": -5.25, "lowest_empty": -3.31}}, "dipole_e_Å": 0.05, "other_bonds_since_the_reactants": "Si46–O74 formed"}]}, "structures": {"about": "Positions in Å of the reacting groups and the atoms that hold them, with the vacuum along +z. The minima and saddles are r²SCAN+rVV10's. The slab is periodic in its plane, so two bonded atoms may be printed a cell apart.", "the surface before the step": "Si30 3.84 2.22 11.41; Si37 5.77 5.55 13.76; Si43 1.92 5.55 13.77; Si45 3.84 2.21 13.77; Si46 3.85 4.44 14.51; Si48 5.77 1.11 14.53; Si54 1.92 1.11 14.53; F72 3.85 4.44 16.12", "the surface after the step": "Si30 3.85 2.26 11.37; Si37 5.76 5.59 13.88; Si43 1.93 5.58 13.89; Si45 3.85 1.94 13.68; Si46 3.85 5.13 15.20; Si48 5.80 0.98 14.44; Si54 1.89 0.99 14.45; F72 3.84 6.63 15.96; O73 3.85 4.39 16.72; O74 3.87 3.27 14.77; H75 3.85 5.02 17.44; H76 3.88 2.93 15.68"}, "run_times": ["r²SCAN+rVV10 relaxation, with the learned potential PET-MAD choosing the steps, 10 runs (72 to 76 atoms): 26 to 192 s each on 16 vCPUs (AMD EPYC, Intel Xeon).", "r²SCAN+rVV10 single point, with a search for lower electronic states, 13 runs (72 to 76 atoms): 39 to 207 s each on 16 vCPUs (AMD EPYC, AMD EPYC 9755, Intel Xeon).", "search for the step's paths with the learned potential PET-MAD and D3(BJ), 2 runs (76 atoms): 955 to 4,221 s each on 16 vCPUs (Intel Xeon).", "starts for a second search with the learned potential PET-MAD and D3(BJ), 2 runs (76 atoms): 298 to 316 s each on 8 vCPUs (AMD EPYC).", "searches for saddles and their ends with a learned potential, and not DFT, 2 runs (76 atoms): 194 to 333 s each on one shared H100.", "search for the lowest product with the learned potential PET-MAD and D3(BJ) (76 atoms): 191 s on 16 vCPUs (AMD EPYC).", "r²SCAN+rVV10 relaxation of a molecule in the DFT code, with the learned potential PET-MAD choosing the steps (4 atoms): 28 s on 8 vCPUs (AMD EPYC).", "r²SCAN+rVV10 single point of a molecule in the DFT code, with a search for lower electronic states (4 atoms): 27 s on 8 vCPUs (AMD EPYC).", "rev-vdW-DF2 single point of a molecule in the DFT code, with a search for lower electronic states (4 atoms): 20 s on 8 vCPUs (AMD EPYC).", "RPBE single point of a molecule in the DFT code, with a search for lower electronic states (4 atoms): 10 s on 8 vCPUs (AMD EPYC).", "HSE06-D3(BJ) single point of a molecule in the DFT code, with a search for lower electronic states (4 atoms): 17 s on 8 vCPUs (AMD EPYC).", "ωB97M-V single point of a molecule in the DFT code, with a search for lower electronic states (4 atoms): 41 s on 8 vCPUs (AMD EPYC).", "rev-vdW-DF2 single point, with a search for lower electronic states, 3 runs (72 to 76 atoms): 32 to 60 s each on 16 vCPUs (AMD EPYC, Intel Xeon).", "RPBE single point, with a search for lower electronic states, 3 runs (72 to 76 atoms): 26 to 41 s each on 16 vCPUs (AMD EPYC).", "HSE06-D3(BJ) single point, with a search for lower electronic states, 2 runs (72 to 76 atoms): 18 to 19 s each on one H200.", "ωB97M-V single point, with a search for lower electronic states (72 atoms): 43 s on one H100.", "ωB97M-V single point, with a search for lower electronic states (76 atoms): 51 s on one H200.", "r²SCAN+rVV10 force constants by finite differences in the DFT code, 6 runs (72 to 76 atoms): 483 to 992 s each on 16 vCPUs (AMD EPYC).", "r²SCAN+rVV10 force constants by finite differences in the DFT code (4 atoms): 91 s on 8 vCPUs (AMD EPYC).", "r²SCAN+rVV10 search for saddles and their ends in the DFT code, with the learned potential PET-MAD choosing the steps (76 atoms): 1,267 s on 16 vCPUs (AMD EPYC).", "HSE06-D3(BJ) single point, with a search for lower electronic states (72 atoms): 16 s on one H100.", "rev-vdW-DF2 single points on 3 structures in the DFT code, with a search for lower electronic states (76 atoms): 235 s on 16 vCPUs (AMD EPYC).", "RPBE single points on 3 structures in the DFT code, with a search for lower electronic states (76 atoms): 164 s on 16 vCPUs (AMD EPYC).", "HSE06-D3(BJ) single points on 3 structures in the DFT code, with a search for lower electronic states (76 atoms): 46 s on one H200.", "search for open lines to the bond with the learned potential PET-MAD and D3(BJ) (76 atoms): 501 s on 16 vCPUs (AMD EPYC).", "search for an intact product with the learned potential PET-MAD and D3(BJ) (76 atoms): 380 s on 16 vCPUs (Intel Xeon)."]}